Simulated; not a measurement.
{"conductor": "CoSi2 (fluorite)", "boundary": "Σ83 (119)[1-10] symmetric tilt boundary", "disorientation_deg": 17.9, "series": ["The resistance of grain boundaries in CoSi2 (fluorite): symmetric tilt about [1-10]", "The resistance of the Σ83 (119)[1-10] symmetric tilt boundary in cubic conductors"], "method": "Landauer transmission at zero bias between two semi-infinite perfect crystals, from plane-wave PAW DFT in our DFT code, in r²SCAN, PBEsol and LAK (the meta-GGA of Lebeda, Aschebrock and Kümmel), all on one structure. The junction's potential comes from a slab of 257 atoms, with about 15 Å or more of each crystal, k-points that span 57 Å or more, Fermi–Dirac occupations at 300 K and no search for lower electronic states. Each crystal's potential comes from a bulk run of its own. The plane waves fade out smoothly around 510 eV in r²SCAN, 390 eV in PBEsol and 570 eV in LAK. The conductance per area, G, is averaged over the electrons' energies at 300 K, with the atoms at rest, and is summed over 407 inequivalent k-points in r²SCAN, which the program refined. With G₁ and G₂ the perfect crystals' ballistic conductances, the specific resistance is 1/G − (1/G₁ + 1/G₂)/2, a formula that takes the arriving electrons' directions to be randomised. 1 fΩ m² is 10⁻¹⁵ Ω m². In r²SCAN, PBEsol and LAK we left out the program's second self-consistent run, at 300 K and on refined k-points.", "structure_found_by": "The clean boundary is flat, ordered and at 0 K. 6,657 trials on interatomic potentials, ranked by the learned potential PET-MAD, proposed its forms, at the crystal's own composition. r²SCAN relaxed the best in a periodic bicrystal, whose boundaries are about 14 Å apart, and this is the lowest that ended soundly, or the simplest that ties with it. It was then set between two perfect crystals at r²SCAN's lattice, which were held at the offset of that bicrystal's grains, and r²SCAN relaxed the 20 Å between them again, in a slab with about 7 Å or more of each.", "tests": "On 15 ordered grain boundaries in 11 conductors, 25 Å of each crystal in the slab changed the resistance by at most 0.5%. Relaxing a region about 10 Å thicker around each of those boundaries changed its resistance by at most 2%. As a second code, SIESTA with TBtrans repeated 200 of our smaller ordered boundaries in PBEsol, on the same structures and by the same formula. Of those, 95 had a guest, and 183 were drawn at random. It gave no result on 2 more. Our DFT code's whole resistance differed from SIESTA's by a median 1.3%, and by at most 20%.", "lab_check": "We found no usable measurement of the resistance of a boundary or fault in such a compound. On elemental metals' clean boundaries this method missed its lab check, as in earlier studies, since real polycrystals resisted up to several times as much.", "doubts": ["Some of these results are doubtful; see the notes after them."], "results": {"r²SCAN": {"specific_resistance_fOhm_m2": 1.28, "conductance_per_fOhm_m2": 0.3938, "perfect_crystal's_ballistic_conductance_per_fOhm_m2": 0.792, "percent_of_channels_reflected": 50.3, "program's_estimate_of_the_k_sum's_error_in_the_conductance_percent": 0.7}, "PBEsol": {"specific_resistance_fOhm_m2": 1.25, "conductance_per_fOhm_m2": 0.4006, "perfect_crystal's_ballistic_conductance_per_fOhm_m2": 0.804, "percent_of_channels_reflected": 50.1, "program's_estimate_of_the_k_sum's_error_in_the_conductance_percent": 0.8}, "LAK": {"specific_resistance_fOhm_m2": 1.31, "conductance_per_fOhm_m2": 0.3861, "perfect_crystal's_ballistic_conductance_per_fOhm_m2": 0.783, "percent_of_channels_reflected": 50.7, "program's_estimate_of_the_k_sum's_error_in_the_conductance_percent": 0.7}}, "range_across_methods_as_percent_of_their_mean": 4.8, "resistivity_that_one_such_boundary_across_a_line_every_10_nm_would_add_uOhm_cm": {"r²SCAN": 12.8, "PBEsol": 12.5, "LAK": 13.1}, "copper_calculated_likewise": {"boundary": "Σ5 (210)[001] symmetric tilt boundary", "specific_resistance_fOhm_m2": {"r²SCAN": 0.142, "PBEsol": 0.14, "LAK": 0.146}, "this_boundary's_over_that": {"r²SCAN": 9.0, "PBEsol": 8.9, "LAK": 9.0}}, "the_boundary": {"about": "In r²SCAN, for the clean boundary in the periodic bicrystal. A bond joins unlike atoms within 2.88 Å. An atom is disturbed if its neighbours lie, as a root mean square, over a tenth of the shortest bond from their places in either grain.", "lattice_constants_A": [5.316, 5.316, 5.316], "energy_J_m2": 1.138, "excess_volume_A3_per_A2": 0.22, "repeat's_area_A2": 64.4, "the_boundary's_plane_is": "no mirror or glide plane", "disturbed_atoms_per_nm2": 51.3, "net_bonds_missing_per_nm2": 3.1, "shortest_distances_A": {"bicrystal": {"Co–Co": 2.47, "Co–Si": 2.17, "Si–Si": 2.29}, "bulk": {"Co–Co": 3.76, "Co–Si": 2.3, "Si–Si": 2.66}}}, "its_electrons": {"method": "r²SCAN", "percent_reflected_at_0.15_eV_below_the_Fermi_level_at_it_and_0.15_eV_above": [52, 50, 50], "least_and_most_Bader_charge_e": {"between_the_crystals": {"Co": [-1.27, -0.62], "Si": [0.21, 0.66]}, "in_the_lower_crystal": {"Si": 0.58, "Co": -1.16}}}, "structure": {"repeat_in_the_plane_A": [[3.7587, 0.0, 0.0], [1.8793, 17.1215, 0.0]], "lower_crystal": {"fills_the_heights_below_A": 4.13, "vectors_A": [[-3.7587, 0.0, 0.0], [1.8793, -17.1215, 0.0], [0.0, 3.7131, 0.5835]], "atoms_A": [["Co", 1.879, 1.866, 7.121], ["Si", 1.879, 3.516, 8.725], ["Si", 1.879, 6.817, 11.934]]}, "atoms_between_A": [["Co", 3.759, 0.421, 4.198], ["Si", 3.759, 9.905, 4.359], ["Si", 1.879, 11.769, 4.655], ["Co", 3.759, 4.145, 4.787], ["Si", 3.759, 13.618, 4.936], ["Si", 1.879, 15.48, 5.224], ["Co", 3.759, 7.837, 5.377], ["Si", 1.879, 0.212, 5.501], ["Si", 3.759, 2.081, 5.786], ["Co", 3.759, 11.559, 5.965], ["Si", 1.879, 3.944, 6.095], ["Si", 3.759, 5.78, 6.411], ["Co", 3.759, 15.264, 6.539], ["Si", 1.879, 7.62, 6.69], ["Si", 3.759, 9.493, 6.972], ["Co", 1.879, 1.879, 7.096], ["Si", 1.879, 11.362, 7.282], ["Si", 3.759, 13.207, 7.571], ["Co", 1.879, 5.559, 7.746], ["Si", 1.879, 15.069, 7.847], ["Si", 3.759, 16.933, 8.109], ["Co", 1.879, 9.285, 8.275], ["Si", 3.759, 1.668, 8.372], ["Si", 1.879, 3.487, 8.748], ["Co", 1.879, 13.003, 8.915], ["Si", 3.759, 5.333, 9.049], ["Si", 1.879, 7.231, 9.341], ["Co", 1.879, 16.777, 9.427], ["Si", 3.759, 9.083, 9.577], ["Si", 1.879, 10.913, 9.91], ["Co", 3.759, 3.178, 10.099], ["Si", 3.759, 12.807, 10.205], ["Si", 1.879, 14.71, 10.416], ["Co", 3.759, 7.073, 10.655], ["Si", 3.759, 16.555, 10.695], ["Si", 3.759, 1.131, 11.195], ["Co", 3.759, 10.663, 11.235], ["Si", 1.879, 2.893, 11.34], ["Si", 3.759, 4.994, 11.527], ["Co", 3.759, 14.608, 11.817], ["Si", 1.879, 6.829, 12.004], ["Si", 3.759, 8.607, 12.391], ["Si", 1.879, 10.402, 12.56], ["Co", 1.879, 0.749, 12.631], ["Si", 3.759, 12.378, 12.683], ["Co", 1.879, 4.636, 12.735], ["Si", 1.879, 14.213, 12.851], ["Co", 1.879, 8.39, 13.819], ["Si", 3.759, 0.854, 13.942], ["Si", 1.879, 2.682, 13.95], ["Co", 1.879, 12.203, 13.952], ["Si", 3.759, 4.383, 13.956], ["Si", 3.759, 15.675, 14.059], ["Si", 1.879, 14.115, 15.139], ["Si", 3.759, 8.532, 15.16], ["Co", 1.879, 4.629, 15.207], ["Co", 1.879, 0.726, 15.226], ["Si", 1.879, 10.33, 15.23], ["Si", 3.759, 12.234, 15.24], ["Si", 1.879, 6.868, 15.746], ["Co", 3.759, 14.43, 16.185], ["Si", 3.759, 5.104, 16.348], ["Si", 1.879, 2.831, 16.526], ["Co", 3.759, 10.392, 16.607], ["Si", 3.759, 1.099, 16.685], ["Co", 3.759, 7.266, 17.107], ["Si", 3.759, 16.481, 17.149], ["Si", 1.879, 14.65, 17.528], ["Si", 3.759, 12.655, 17.716], ["Co", 3.759, 3.224, 17.738], ["Si", 1.879, 10.826, 17.97], ["Co", 1.879, 16.744, 18.436], ["Si", 3.759, 9.077, 18.46], ["Si", 1.879, 7.254, 18.509], ["Si", 3.759, 5.384, 18.793], ["Co", 1.879, 12.906, 18.983], ["Si", 1.879, 3.479, 19.114], ["Si", 3.759, 1.664, 19.456], ["Co", 1.879, 9.266, 19.679], ["Si", 3.759, 16.903, 19.754], ["Si", 1.879, 15.021, 20.032], ["Co", 1.879, 5.563, 20.081], ["Si", 3.759, 13.171, 20.326], ["Si", 1.879, 11.33, 20.653], ["Co", 1.879, 1.861, 20.75], ["Si", 3.759, 9.477, 20.979], ["Si", 1.879, 7.581, 21.213], ["Co", 3.759, 15.24, 21.338], ["Si", 3.759, 5.753, 21.453], ["Si", 1.879, 3.936, 21.752], ["Co", 3.759, 11.547, 21.956], ["Si", 3.759, 2.058, 22.072], ["Si", 1.879, 0.2, 22.362], ["Co", 3.759, 7.798, 22.525], ["Si", 1.879, 15.464, 22.655], ["Si", 3.759, 13.61, 22.965], ["Co", 3.759, 4.119, 23.079], ["Si", 1.879, 11.758, 23.26], ["Si", 3.759, 9.879, 23.548], ["Co", 3.759, 0.406, 23.676], ["Si", 1.879, 8.03, 23.826], ["Si", 3.759, 6.162, 24.121], ["Co", 1.879, 13.821, 24.269]], "upper_crystal": {"fills_the_heights_above_A": 24.338, "vectors_A": [[3.7587, 0.0, 0.0], [-1.8793, 17.1215, 0.0], [0.0, -3.7131, 0.5835]], "atoms_A": [["Co", 3.759, 15.256, 21.348], ["Si", 3.759, 13.605, 22.953], ["Si", 3.759, 10.305, 26.162]]}}, "notes_on_the_results": {"doubts": ["A lower candidate was set aside, since its grains had distorted to their middles or its relaxation hadn't ended.", "In the transmission's longer slab r²SCAN leaves a force of 0.12 eV/Å on a relaxed atom."]}, "run_times": ["r²SCAN relaxation between two leads, in our DFT code (175 atoms): 21 s on one H100.", "r²SCAN transmission in our DFT code (257 atoms): 269 s on one H100.", "PBEsol transmission in our DFT code (257 atoms): 217 s on one H100.", "LAK transmission in our DFT code (257 atoms): 291 s on one H100."]}